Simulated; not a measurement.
{"formula": "Y2ScN3", "space_group": "P-3m1", "property": "electric field gradients and quadrupole couplings", "method": {"name": "r²SCAN", "program": "dft", "known_error": "In our tests on 74 crystals, 83 quadrupole couplings of various elements lay typically 10% from the measured ones, and within 25% four times in five, though small ones can be far off."}, "notes": ["The gradients are for atoms at rest. Vzz is the tensor's principal value of largest size. A coupling is the size of eQVzz/h, for the isotope's tabulated quadrupole moment Q (Stone, IAEA, INDC(NDS)-0833, 2021). A site's number counts its element's sites in the structure's order."], "caution": "The crystal's structure or ground state is in some doubt; see the notes after the results.", "values": {"sites": {"Y": {"Vzz_1e21_V_per_m2": -1.31, "asymmetry": 0.0}, "Sc": {"Vzz_1e21_V_per_m2": 0.81, "asymmetry": 0.0, "Vzz_axis": "along c", "isotope": "45Sc", "quadrupole_coupling_size_MHz": 4.32, "highest_NQR_line_MHz": 0.926}, "N1": {"Vzz_1e21_V_per_m2": 0.21, "asymmetry": 0.0, "isotope": "14N", "quadrupole_coupling_size_MHz": 0.105, "highest_NQR_line_MHz": 0.079}, "N2": {"Vzz_1e21_V_per_m2": -0.197, "asymmetry": 0.0, "isotope": "14N", "quadrupole_coupling_size_MHz": 0.097, "highest_NQR_line_MHz": 0.073}}}, "structure": {"cell": {"a": 3.373, "c": 8.256}, "sites": [["Y", "2d", "1/3", "2/3", 0.3266], ["Sc", "1a", 0, 0, 0], ["N", "1b", 0, 0, 0.5], ["N", "2d", "1/3", "2/3", 0.8458]], "relaxed_in": "r²SCAN", "starting_structure": "a calculated one from the Open Quantum Materials Database"}, "ground_state": {"method": "r²SCAN", "program": "dft", "energy_above_hull_meV_per_atom": 51, "magnetic_order": "none"}, "notes_on_the_results": {"notes": ["The remaining notes are on the crystal's structure and ground state.", "In r²SCAN, a gap as narrow as this crystal's is often half the real one, or less."]}, "run_times": {"this_property": ["r²SCAN single point with electric field gradients (6 atoms, 605 k-points): 5 s on 4 vCPUs (AMD EPYC)."]}}